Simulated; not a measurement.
{"formula": "MoS2", "space_group": "P6_3/mmc", "property": "point defect", "of": {"defect": "Ag on Mo's site"}, "method": {"name": "HSE06 supercell at one k-point, with the atoms relaxed from where r²SCAN+rVV10 left them after a search in PBEsol, and corrected for its size, with r²SCAN+rVV10's changes of energy in a larger supercell of 114 atoms", "program": "VASP 6.6.1, with our DFT code for the band gap and the permittivities, and pydefect 0.10.1 for the correction", "known_error": "Twelve levels of V to Ni in five semiconductors, none an oxide or halide, lay 0.2 eV too near the valence band on average and up to 0.75; those tests had no larger supercell, no relaxation in the hybrid and no 4d or 5d guest. This method failed a later check on impurities of many sorts, though it would have passed without the cases in Ge. It missed 11 of 52 measured levels, and we allowed at most a fifth. With each missed one put at a band edge, it was off by 17% of the gap on average, and a guess of mid-gap by 24%. That leaves out 54 more, which it hadn't settled or hadn't been run for. Of the 33 in hosts other than Ge it missed 2, and was off by 9%, against that guess's 24%."}, "notes": ["Charges from +1 to −4 were calculated, in a supercell of 54 atoms whose images lie 9.5 Å apart. There, at one mean-value k-point, away from Γ, VASP relaxed 29 defect structures with PBEsol, and then, with r²SCAN+rVV10, the best at each charge that the defect held. A relaxation stops, often at its first step in the second functional, once it is predicted to gain under 4 meV more in the first or 8 meV in the second, and that gain is counted. One that runs out of steps may have up to 50 meV left. The size correction (after Kumagai and Oba) uses a static permittivity of 5.8 to 14.8 by axis.", "Each charge's spin was chosen at a k-point that splits degenerate levels, and in PBEsol unless another came close there, so a higher one may be the true one. Only the nearest neighbours are listed, so longer bonds may be left out."], "caution": "Some of these results are doubtful; see the notes after them.", "values": {"host_band_gap_eV": 1.45, "stable_charges": [0, -1, -2], "transition_levels": [{"charges": "0/-1", "above_valence_band_eV": 0.59, "below_conduction_band_eV": 0.86}, {"charges": "-1/-2", "above_valence_band_eV": 1.21, "below_conduction_band_eV": 0.24}], "capture_of_a_carrier": {"charge_before": 0, "captures": "electron", "zero_phonon_line_eV": 0.86, "relaxation_energy_eV": 0.04, "mean_phonon_energy_meV": null, "huang_rhys_factor": null, "classical_barrier_to_nonradiative_capture_eV": null, "emission_peak_if_radiative_eV": 0.82, "emission_width_at_300_K_eV": 0.11}}, "structure": {"cell": {"a": 3.173, "c": 12.435}, "sites": [["Mo", "2c", "1/3", "2/3", 0.25], ["S", "4f", "1/3", "2/3", 0.6249]], "relaxed_in": "r²SCAN+rVV10", "starting_structure": "a measured one from the Crystallography Open Database"}, "ground_state": {"method": "r²SCAN+rVV10", "program": "our DFT code", "energy_above_hull_meV_per_atom": 0, "magnetic_order": "none"}, "notes_on_the_results": {"notes": ["VASP then relaxed the perfect cell and six of the defect's structures in HSE06, on the same lattice but without dispersion forces. The perfect cell's atoms moved by up to 0.02 Å, which gained 0.19 eV, and the defect's structures were given the same moves beforehand. The valence-band top is the perfect cell's highest level, moved by r²SCAN's step from its k-point to the true top. The gap of 1.45 eV is HSE06's by our DFT code on r²SCAN's structure, less the 0.02 eV by which relaxing narrowed it at the cell's k-point.", "With r²SCAN+rVV10, VASP also relaxed the states that are stable or nearly so in a larger supercell, of 114 atoms whose images lie 13.8 Å apart, and corrected them likewise. That changed their energies by +0.10 eV at +1, +0.01 eV at 0, −0.03 eV at −1, −0.08 eV at −2, +0.09 eV at −3 and +0.43 eV at −4. HSE06 wasn't run in that cell, and its energies at those charges are given the same changes.", "As the Fermi level rises through the gap, the defect's charge goes from 0 to −1, then −2. (0/−1) lies 0.59 eV above the valence-band top and 0.86 eV below the conduction-band bottom. (−1/−2) lies 1.21 eV above the valence-band top and 0.24 eV below the conduction-band bottom. No positive state was found to be stable in the gap (though the crossing (+1/0) lies only 0.16 eV inside the valence band).", "Counting from the valence-band top, the study from r²SCAN+rVV10's energies, in HSE06's gap of 1.47 eV on r²SCAN's structure, has (0/−1) at 0.62 eV; (−1/−2) at 1.12 eV.", "At a charge of −2, with one unpaired electron and 62% of the atoms' spin on three Mo, it has 6 S at 2.50 to 2.74 Å and 2 Mo at 2.94 to 3.04 Å, where Mo had 6 S at 2.39 Å and 1 Mo at 3.17 Å. At a charge of −1, with two unpaired electrons and 72% of the atoms' spin on four Mo, one Ag and two S, it has 6 S at 2.46 to 2.74 Å, where Mo had 6 S at 2.39 Å, and lies 0.3 Å off the site. At a charge of 0, with three unpaired electrons and 79% of the atoms' spin on five Mo, one Ag and two S, it has 6 S at 2.46 to 2.76 Å, where Mo had 6 S at 2.39 Å.", "The defect's own relaxation in HSE06 gained 0.02 eV at +1, 0.01 eV at 0, 0.02 eV at −1, 0.02 eV at −2, 0.01 eV at −3 and 0.11 eV at −4.", "At a charge of 0 the defect can capture an electron from the conduction-band bottom, which frees 0.86 eV. The atoms then move, by 1.5 amu^½ Å in mass-weighted distance, and give 0.04 eV to phonons, so the emission peaks at 0.82 eV. They relax too little within the cell for the phonons' energy to be told from noise, but by a classical estimate the band is 0.11 eV wide at half its height at 300 K. As it came, that energy is 32 meV, for a Huang–Rhys factor of 1.3, which is only for information. The two states' parabolas cross 4.1 eV up, which is the classical barrier to capture without light. Any error in HSE06's gap passes into these energies. This isn't the light of a transition within Ag's own d or f shells, which wasn't calculated. With so little relaxation the barrier can't be told from noise either. In our one test, HSE06 put the emission of C in GaN 0.6 eV too low.", "Where Ag has a partly filled d or f shell, its levels are less sure, since its starting structures and spins come from semilocal functionals, and a hybrid too can misplace such a shell. That near the conduction-band bottom, and at so high a charge, (−1/−2) may not lie in the gap at all, given the error of the correction for the cell's size.", "In r²SCAN another spin lay about as low at a charge of 0, −1 and −2. The hybrid may not have been run with that spin, so such a charge may be more stable than it seems here.", "The functionals r²SCAN+rVV10, HSE06 and DD-RSH-CAM agree that this defect can turn negative (an acceptor level), and that it is stable at a charge of 0, −1 and −2. A level counts here however deep it is, and needn't dope the crystal. Of the levels that can be compared, (−1/−2) differs most: r²SCAN+rVV10, HSE06 and DD-RSH-CAM put it 76%, 83% and 80% of the way up their gaps, and differ by 7% of the gap. These results aren't independent: each hybrid starts from r²SCAN+rVV10's structures and spins and tries no other charge, and r²SCAN+rVV10 takes HSE06's band edges.", "Across a series of dopants on Mo's site in this crystal, r²SCAN+rVV10, HSE06 and DD-RSH-CAM agree on the trend of the levels that all three give as values. Among 20 dopants, 224 pairs of those levels have the same charges and lie at least 5% of the gap apart in some functional, and all three put 224 of these pairs in the same order. That leaves out any level that one of them doesn't settle, on which they may agree less. On whether a dopant can turn positive, negative, both or neither anywhere in the gap, they agree for 19 of the 20 whose stable charges all three give.", "The remaining notes are on the crystal's structure and ground state.", "At its size, the gap in r²SCAN+rVV10 is typically 20 to 40% too narrow, by our tests, and can be under half the real one."]}, "run_times": {"this_property": ["Our DFT code, r²SCAN single point, 2 runs (6 atoms): 4 s (98 k-points) and 9 s (432 k-points) on 4 vCPUs (Intel Xeon).", "Our DFT code, r²SCAN single point with band energies, 4 runs (6 atoms): from 7 s (98 k-points, bands at 8 k-points) to 11 s (98 k-points, bands at 79 k-points) on 4 vCPUs (Intel Xeon), summing to 34 s.", "Our DFT code, HSE06 single point with band energies (6 atoms, 243 k-points, bands at 4 k-points): 47 s on 16 vCPUs (Intel Xeon).", "Our DFT code, r²SCAN DFPT Γ-point phonons, permittivity and Born charges with their ground state (6 atoms, 243 k-points, further k-points of its own for the field's response): 12 s on 16 vCPUs (Intel Xeon).", "pydefect, finite-size charge corrections, 46 runs: 2 to 3 s each on 4 vCPUs, summing to 95 s.", "Its runs, timed or not, include those on the perfect crystal, and the semilocal search for the defect's structures."]}}